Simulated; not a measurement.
{"formula": "TlVCl6", "space_group": "R-3", "property": "electric field gradients and quadrupole couplings", "method": {"name": "r²SCAN+rVV10", "program": "dft", "known_error": "In our tests on 74 crystals, 83 quadrupole couplings of various elements lay typically 10% from the measured ones, and within 25% four times in five, though small ones can be far off."}, "notes": ["The gradients are for atoms at rest. Vzz is the tensor's principal value of largest size. A coupling is the size of eQVzz/h, for the isotope's tabulated quadrupole moment Q (Stone, IAEA, INDC(NDS)-0833, 2021).", "Spin–orbit coupling is left out, which can move the gradients at and beside Tl. In our tests it moved some heavy elements' by next to nothing, and Bi's in Bi₂Se₃ by over half.", "We haven't compared a gradient at Tl with measurement, so the known error doesn't cover it."], "caution": "The crystal's structure or ground state is in some doubt; see the notes after the results.", "values": {"sites": {"Tl": {"Vzz_1e21_V_per_m2": -5.21, "asymmetry": 0.0}, "V": {"Vzz_1e21_V_per_m2": -0.29, "asymmetry": 0.0, "isotope": "51V", "quadrupole_coupling_size_MHz": 0.366, "highest_NQR_line_MHz": 0.078}, "Cl": {"Vzz_1e21_V_per_m2": 10.6, "asymmetry": 0.18, "Vzz_axis": "towards a neighbouring V", "isotope": "35Cl", "quadrupole_coupling_size_MHz": 21.0, "highest_NQR_line_MHz": 10.6}}}, "structure": {"cell": {"a": 9.052, "c": 8.116}, "sites": [["Tl", "3a", 0, 0, 0], ["V", "3b", 0, 0, 0.5], ["Cl", "18f", 0.0529, 0.2242, 0.6623]], "relaxed_in": "r²SCAN+rVV10", "starting_structure": "a calculated one from the Alexandria database"}, "ground_state": {"method": "r²SCAN+rVV10", "program": "dft", "energy_above_hull_meV_per_atom": 45, "magnetic_order": "none"}, "notes_on_the_results": {"notes": ["By Löwdin's projections, Cl's p orbital along the axis of Vzz holds 1.66 electrons, and the two across it 1.82 each on average. These counts move charge from anions to cations, so they compare only between sites with like neighbours, and to about 0.03 electron. In our tests an imbalance of under 0.2 electron followed the gradient poorly.", "The remaining notes are on the crystal's structure and ground state.", "The crystal's relaxation moved far from the starting structure.", "The crystal's relaxation began in space group P-1 with 8 atoms in the primitive cell, and ended within 0.03 Å of the higher symmetry of space group R-3.", "The crystal's strongest bonds, judged by their lengths, formed chains before its relaxation, and now form a three-dimensional network.", "At its size, the gap in r²SCAN+rVV10 is typically 20 to 40% too narrow, by our tests, and can be under half the real one."]}, "run_times": {"this_property": ["r²SCAN+rVV10 single point with electric field gradients (8 atoms, 240 k-points): 15 s on 16 vCPUs (Intel Xeon).", "r²SCAN+rVV10 single point (8 atoms, 240 k-points): 13 s on 16 vCPUs (Intel Xeon).", "Together these used 7.5 vCPU-minutes."]}}